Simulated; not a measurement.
{"formula": "CuNbF6", "space_group": "R-3", "property": "band gap", "method": {"name": "HSE06, without phonons or spin–orbit coupling, but for the values that name the coupling", "program": "dft", "known_error": "In our tests on nine compounds of Cu with an early transition metal, HSE06 was usually too wide, by 0.3 eV on average, and in two such oxides of Ag it was within 0.25."}, "notes": ["Coordinates of k are in the reciprocal axes of the conventional cell."], "structure": {"cell": {"a": 5.155, "c": 14.287}, "sites": [["Cu", "3a", 0, 0, 0], ["Nb", "3b", 0, 0, 0.5], ["F", "18f", 0.0191, 0.3756, 0.245]], "relaxed_in": "r²SCAN", "starting_structure": "a calculated one, made by putting other elements into a structure from the Materials Project or the Crystallography Open Database and relaxing it with the learned potential PET-OMat"}, "values": {"band_gap_eV": 1.95, "gap_type": "indirect, but nearly direct", "valence_top_at": "zone-boundary point k = (0.5, 0, 0.5)", "conduction_bottom_at": "zone-boundary point k = (0, 0.5, 1)", "least_direct_gap_eV": 1.96, "least_direct_gap_at": "zone-boundary point k = (0.5, 0, 0.5)", "band_gap_with_spin_orbit_eV": 1.92}, "ground_state": {"method": "r²SCAN", "program": "dft", "energy_above_hull_meV_per_atom": 24, "band_gap_eV": 0.92, "magnetic_order": "none"}, "notes_on_the_results": {"notes": ["The gap with spin–orbit coupling is HSE06's, less the 0.03 eV that the coupling takes from the gap in r²SCAN on this structure."]}, "run_times": {"this_property": ["HSE06 single point with band energies (8 atoms, 196 k-points, bands at 4 k-points): 20 s on 16 vCPUs (AMD EPYC).", "r²SCAN+SOC single point with band energies (8 atoms, 162 k-points, with a search for the band edges over many further k-points): 7 s on 16 vCPUs (AMD EPYC).", "Together these used 7.2 vCPU-minutes.", "Of these, the runs added for a study of the band edges with spin–orbit coupling (methods run: r²SCAN+SOC) used 1.9 vCPU-minutes.", "A calculation may also rest on runs that weren't added for it."]}}